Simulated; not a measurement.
{"formula": "CoPSe", "space_group": "Pbca", "property": "point defect", "of": {"defect": "Br on Se's site"}, "method": {"name": "HSE06 supercell at one k-point, with the atoms held where r²SCAN left them after a search in PBEsol, and corrected for its size", "program": "VASP 6.6.1, with our DFT code for the band gap and the permittivities, our DFT code for the step to the valence-band top, and pydefect 0.10.1 for the correction", "known_error": "Twenty donors' levels were 0.13 eV from measured ones on average, but the eight deeper than 0.1 eV were 0.3 off and the worst 1.2. Any check of this hybrid's levels against measurement, here or in the notes, used r²SCAN's step from the supercell's highest filled level to the valence-band top. None was repeated with the hybrid's own step, which is used here. That step is calculated in our DFT code, and is taken to be the same in VASP."}, "notes": ["Charges from +1 to −1 were calculated, in a supercell of 96 atoms whose images lie 11.3 Å apart. There, at one mean-value k-point, away from Γ, VASP relaxed ten defect structures with PBEsol, and then, with r²SCAN, the best at each charge that the defect held. A relaxation stops, often at its first step in the second functional, once it is predicted to gain under 4 meV more in the first or 8 meV in the second, and that gain is counted. One that runs out of steps may have up to 50 meV left. The size correction (after Kumagai and Oba) uses a static permittivity of 22 to 23 by axis.", "Only the nearest neighbours are listed, so longer bonds may be left out.", "HSE06 may make the gap of a non-magnetic compound of Co far too wide, as it does pyrite's by over 1 eV, so levels may lie nearer one edge or both than is given."], "caution": "Some of these results are doubtful; see the notes after them.", "structure": {"cell": {"a": 5.577, "b": 5.659, "c": 11.191}, "sites": [["Co", "8c", 0.0135, 0.1787, 0.1198], ["P", "8c", 0.1264, 0.6807, 0.5648], ["Se", "8c", 0.1184, 0.0703, 0.3237]], "relaxed_in": "r²SCAN", "starting_structure": "a calculated one from the Materials Project"}, "values": {"host_band_gap_eV": 1.47, "stable_charges": [1, 0], "further_charges_may_be_stable": true, "transition_levels": [{"charges": "+1/0", "above_valence_band_eV": null, "below_conduction_band_eV": null}]}, "ground_state": {"method": "r²SCAN", "program": "our DFT code", "energy_above_hull_meV_per_atom": 0, "magnetic_order": "none"}, "notes_on_the_results": {"notes": ["VASP then ran HSE06 on two of the defect's structures and on the perfect cell, with the atoms held. Those are the states that were stable in r²SCAN or might become so, and the hybrid hasn't tested any other charge. The valence-band top is the perfect cell's highest level, moved by HSE06's own step from its k-point to the true top, and the gap of 1.5 eV is HSE06's by our DFT code. The step from the perfect cell's highest filled level to the valence-band top is 0.22 eV, by two HSE06 runs in our DFT code on r²SCAN's structures: the perfect supercell at its one k-point, and the crystal's own cell on a k-mesh. Having only one k-point shifts that level, usually downwards through the exact exchange, and counting the step from it cancels that error.", "A carrier is widely spread in the hybrid. In so small a cell its exchange with itself and the size correction then make its level too deep, so that isn't settled.", "As the Fermi level rises through the gap, the defect's charge goes from +1 to 0. (+1/0) isn't settled, and came out 1.22 eV above the valence-band top and 0.25 eV below the conduction-band bottom. No negative state was found to be stable in the gap.", "Counting from the valence-band top, the study from r²SCAN's energies, in the same gap, has (+1/0) shallow, about 0.039 eV from the conduction-band bottom by a hydrogen-like model.", "At a charge of +1, it has 3 Co at 2.38 to 2.46 Å and 1 P at 2.52 Å, where Se had 1 P at 2.33 Å and 3 Co at 2.37 to 2.43 Å. At a charge of 0, with one unpaired electron and 31% of the atoms' spin on one Co, it has 3 Co at 2.39 to 2.46 Å and 1 P at 2.54 Å, where Se had 1 P at 2.33 Å and 3 Co at 2.37 to 2.43 Å.", "At a charge of 0, HSE06 leaves a force of 0.8 eV/Å, net of any in the perfect cell, on an atom, so that state might gain up to some tenths of an eV by relaxing. At a charge of 0 a carrier has a wide orbital, which in so small a cell gains up to 0.09 eV too much by exchange with itself, so it may be bound that much less.", "At a charge of −1 the extra electrons spread widely from each of the search's usual starting structures that settled in PBEsol, whose conduction band lies too low. So four distorted starting structures were relaxed again at a k-point where that band lies 0.17 eV higher. None gave a settled structure with those electrons localised in the gap. A DX centre isn't ruled out.", "At least one of VASP's SCFs in the hybrid diverged. Our script discards such an SCF and tries again, with gentler mixing or else by direct minimisation (ALGO = All), which the inputs here may not show. A retry can fail too, or end in an electronic state that isn't the lowest.", "The remaining notes are on the crystal's structure and ground state.", "At its size, the gap in r²SCAN is typically 20 to 40% too narrow, by our tests, and can be under half the real one."]}, "run_times": {"this_property": ["Our DFT code, r²SCAN single point (24 atoms, 24 k-points): 16 s on 4 vCPUs (Intel Xeon).", "Our DFT code, HSE06 single point with band energies (24 atoms, 75 k-points, bands at 6 k-points): 9.3 min on 32 vCPUs (Intel Xeon).", "Our DFT code, r²SCAN single point with band energies (24 atoms, 64 k-points, bands at 4 k-points): 47 s on 4 vCPUs (Intel Xeon).", "Our DFT code, r²SCAN DFPT Γ-point phonons, permittivity and Born charges with their ground state (24 atoms, 64 k-points, further k-points of its own for the field's response): 4.0 min on 16 vCPUs (Intel Xeon).", "pydefect, finite-size charge corrections, 10 runs: 2 to 3 s each on 4 vCPUs, summing to 21 s.", "Our DFT code, HSE06 single point of the perfect supercell for the step to the valence-band top (96 atoms, 1 k-point): 75 s on 16 vCPUs (Intel Xeon).", "Our DFT code, HSE06 single point with band edges for the step to the valence-band top (24 atoms, 75 k-points): 83 s on 16 vCPUs (Intel Xeon).", "Its runs, timed or not, include those on the perfect crystal, and the semilocal search for the defect's structures."]}}